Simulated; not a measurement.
{"property": "XPS core-level shifts at a defect", "host": "rhombohedral LaAlO₃", "formula": "LaAlO3", "space_group": "R-3c", "defect": "a vacancy of O next to a vacancy of O", "symbol": "v_O–v_O(+2)", "charge": 2, "series": ["Core-level shifts of the host's atoms around native defects in rhombohedral LaAlO₃"], "method": "Every value is calculated by DFT, and not measured, in the plane-wave PAW program VASP 6.6.1. The cell has 160 sites, on a lattice from r²SCAN in our DFT code, with one mean-value k-point, a cutoff of 410 eV and the PAW files Al_GW, La and O. The start is the lowest state of this charge in an earlier search of many sites, shapes and spins, in r²SCAN and HSE06. Its relaxation is in the meta-GGA r²SCAN, as a closed shell. That state's bonds, charges and core levels are used to choose at most three atoms, within 5.5 Å of the defect. On that structure, r²SCAN, the screened hybrid HSE06 and the GGA PBEsol give each one's binding energy as the difference of two total energies (ΔSCF), without and with a whole core hole. Its electron leaves the cell, the valence electrons relax, and the atoms and the other core electrons are held. The hole has no spin, and there is no spin–orbit coupling. Such an energy holds a constant of the PAW file, so only its shift is given, from a reference in the same supercell. Our own code aligns each cell with the perfect one by its far atoms' core levels, and takes out the potential of a charged defect's images, as Kumagai and Oba's point charges (Phys. Rev. B 89, 195205) in the crystal's calculated static permittivity. Bader charges are from critic2, with the smooth valence density summed in the whole density's basins, so they can differ from all-electron ones. The warm-ups start from neutral atoms' density, which in a charged cell draws a harmless warning from VASP's mixer (BRMIX).", "definitions": "A positive shift is to a higher binding energy. It's that between two peaks of one sample, with one Fermi level, in the limit of few defects. A defect that moves the Fermi level also moves all the peaks together, which isn't counted. A charged defect's own potential is counted, with no screening by free carriers or by a nearby defect of the other sign. The initial-state part is from the Kohn–Sham core level in the ground state, and the screening part is the rest, which is negative where the electrons screen the hole better than at the reference. The final state is the one that an SCF with a closed shell reached, and there are no satellites, widths or intensities. Few atoms lie beside a dilute defect, so a shift doesn't show that its peak could be seen. A small v is a vacancy.", "lab_check": "This method missed its lab check, whose mark was a mean miss of 25%. On 36 shifts of a host's atom with one or two known bonds changed, r²SCAN's mean miss was 0.63 eV, or 56% of the measured shifts' mean size (59% in HSE06 and 52% in PBEsol). Of the 34 that were measured at 0.3 eV or more, it gave 33 the right sign and 1 almost no shift, but it gave the smaller shift of Si–H in silicon the wrong sign. All are lines of O, C, Si, Ge or As, so no metal's line was checked, and none was measured at a lone defect in a bulk crystal. They are of the same bond at a surface, at an interface or in a film, where its strain, screening and charge differ. Our shift was too large in 13 of the 14 where our defect was charged (mostly O–H), and too small in 15 of the 22 where it was neutral. On 6 shifts between two forms of a guest, mostly in heavily doped or implanted samples, r²SCAN's mean miss was 2.55 eV (89%), with every sign right. Most of that miss is from two shifts in SiO₂ between forms of opposite charge, which it made about 2.5 times too large.", "known_error": "In our tests in r²SCAN, a cell about twice as large moved 35 shifts at 16 charged defects by a mean 0.02 eV (1.5% of their mean size) and at most 0.08, and 12 shifts at 6 neutral ones by a mean 0.04 eV (6%) and at most 0.15, at a deep defect in silicon. A cutoff of 600 eV with harder PAW files for the light elements moved 20 shifts by a mean 0.01 eV (0.7%). Like atoms' core levels in the perfect cells differ by up to 0.04 eV, and mostly by under 0.01, so a shift of under 0.1 eV means little. Searching 61 defects again, with three times the random moves, found a lower state at 7 of their 183 stable charges (4%).", "notes": ["Any electrons in the empty site are counted in its neighbours' Bader charges, and can be shared out unevenly among like atoms, so only their sum is reliable.", "In our tests on a few gas molecules, the frozen core of this PAW file for Al put two Al 2p shifts a mean 0.15 eV (12%) off all-electron ΔSCF's in PySCF."], "lines": [{"line": "Al 2p", "atom": "Al1", "which": "the Al whose bonds the defect changes most, or one of several such, which is on or near a site of its own, 1.9 Å from the nearest part of the defect", "neighbours_in_r²SCAN": "4 O at 1.83 to 1.91 Å", "Bader_charge_in_r²SCAN_e": 1.48, "against": "the line of Al in the perfect crystal", "shift_eV": {"r²SCAN": -0.65, "HSE06": -0.57, "PBEsol": -0.45}, "agreement_between_methods": "The three methods agree on the sign. They span 0.20 eV, or 36% of their mean size.", "parts_in_r²SCAN_eV": {"initial_state": 0.03, "screening": -0.68}, "alignment_and_images_included_in_r²SCAN_eV": 0.16, "reference_sites_in_r²SCAN": [{"neighbours": "6 O at 1.90 Å", "Bader_charge_e": 2.52}]}, {"line": "O 1s", "atom": "O14", "which": "of the O at and around the defect, the one with the largest initial-state shift, which is on or near a site of its own, 2.6 Å from the nearest part of the defect", "neighbours_in_r²SCAN": "2 Al at 1.83 to 1.93 Å and 4 La at 2.60 to 2.84 Å", "Bader_charge_in_r²SCAN_e": -1.58, "against": "the line of O in the perfect crystal", "shift_eV": {"r²SCAN": 0.41, "HSE06": 0.41, "PBEsol": 0.39}, "agreement_between_methods": "The three methods agree on the sign. They span 0.02 eV, or 5% of their mean size.", "parts_in_r²SCAN_eV": {"initial_state": 0.53, "screening": -0.12}, "alignment_and_images_included_in_r²SCAN_eV": 0.16, "reference_sites_in_r²SCAN": [{"neighbours": "2 Al at 1.90 Å and 4 La at 2.52 to 2.85 Å", "Bader_charge_e": -1.55}]}, {"line": "Al 2p", "atom": "Al2", "which": "of the Al at and around the defect, the one with the largest initial-state shift, which is on or near a site of its own, 2.0 Å from the nearest part of the defect", "neighbours_in_r²SCAN": "5 O at 1.80 to 1.87 Å", "Bader_charge_in_r²SCAN_e": 2.45, "against": "the line of Al in the perfect crystal", "shift_eV": {"r²SCAN": 0.07, "HSE06": 0.14, "PBEsol": 0.1}, "agreement_between_methods": "The three methods don't settle the sign, as at least one is within 0.1 eV of zero. They span 0.07 eV, or 68% of their mean size.", "parts_in_r²SCAN_eV": {"initial_state": 0.3, "screening": -0.23}, "alignment_and_images_included_in_r²SCAN_eV": 0.16, "reference_sites_in_r²SCAN": [{"neighbours": "6 O at 1.90 Å", "Bader_charge_e": 2.52}]}], "structure_in_r²SCAN": {"shape": "A 6-fold site of O is empty. A 6-fold site of O is empty. The two empty sites are 2.68 Å apart.", "largest_force_eV_per_Å": 0.03, "triplet_above_the_closed_shell_at_this_structure_and_k_point_eV": 0.34, "nearest_and_most_shifted_atoms": {"columns": "atom, x, y and z (Å from the defect's middle), Bader charge (e), and initial-state shift (eV; Al 2p, La 3d and O 1s) from its own site in the perfect crystal, or for one of the defect's own atoms from its reference", "rows": ["Al1 1.398 -0.150 -0.015 +1.48 +0.03", "Al2 -1.449 1.444 -2.252 +2.45 +0.30", "Al3 -1.440 -1.768 2.261 +2.46 +0.30", "O4 -0.028 2.263 -3.159 -1.57 +0.45", "O5 -1.406 2.849 -1.021 -1.57 +0.49", "O6 -1.410 -0.153 3.206 -1.57 +0.48", "O7 0.109 -2.287 3.168 -1.57 +0.43", "La8 1.368 3.024 -1.096 +2.12 +0.29", "O9 -1.139 -3.141 1.033 -1.57 +0.43", "La10 -1.383 1.475 1.134 +2.04 +0.07", "O11 -2.678 -1.008 1.093 -1.58 +0.41", "O12 -1.130 -0.120 -3.224 -1.57 +0.46", "O13 2.518 -1.026 1.149 -1.58 +0.50", "O14 2.678 0.510 -1.146 -1.58 +0.53", "O15 1.432 1.434 1.049 -1.59 +0.36", "O16 1.167 -1.723 -1.053 -1.59 +0.33"]}, "primitive_cell_Å": ["-2.6844 1.5498 4.3704", "-2.6844 -1.5498 -4.3704", "0.0000 -3.0997 4.3704"], "supercell_matrix": [[-1, 1, -1], [-1, 1, 3], [3, 1, -1]], "nearest_image_Å": 13.1}, "run_times": ["r²SCAN relaxation in VASP, with core levels and a triplet's single point (158 atoms): 2,434 s on 16 vCPUs (AMD EPYC).", "r²SCAN relaxation of the perfect cell in VASP, with core levels (160 atoms): 335 s on 16 vCPUs (Intel Xeon).", "r²SCAN single point in VASP, and its Bader charges in critic2, 2 runs (158 to 160 atoms): 338 to 781 s each on 16 vCPUs (AMD EPYC, Intel Xeon).", "r²SCAN single points without a core hole and with each, in VASP, from a semilocal warm-up, 3 runs (158 to 160 atoms): 584 to 2,178 s each on 16 vCPUs (AMD EPYC, Intel Xeon).", "HSE06 single point without a core hole, in VASP, from a semilocal warm-up, 2 runs (158 to 160 atoms): 1,891 to 1,939 s each on 16 vCPUs (AMD EPYC).", "HSE06 single point with a core hole, in VASP, from a semilocal warm-up, 5 runs (158 to 160 atoms): 1,308 to 2,605 s each on 16 vCPUs (AMD EPYC, Intel Xeon).", "PBEsol single points without a core hole and with each, in VASP, from a semilocal warm-up, 3 runs (158 to 160 atoms): 439 to 869 s each on 16 vCPUs (AMD EPYC).", "PBEsol single point without a core hole, in VASP, from a semilocal warm-up (160 atoms): 353 s on 16 vCPUs (AMD EPYC)."]}